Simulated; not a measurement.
{"formula": "Co5PdSe12", "space_group": "C2/m", "property": "relaxed structure and formation energy", "method": {"name": "r²SCAN+rVV10", "program": "dft", "known_error": "On layered crystals in our tests, it missed measured formation enthalpies by 0.08 eV per atom and volumes by 1.9% on average. Its competing phases and elements may have used any of our builds. Put on one zero, their energies agreed within 0.13 meV per atom in nine of ten, but about one magnetic run in fifty ended in another state."}, "notes": ["A learned potential took the relaxation's first steps, and DFT finished it. No distortion of lower symmetry was looked for, except any that an order of spins or orbitals brings, so the crystal may be unstable against one.", "The hull is built from a list of measured and predicted phases of these elements, in the same method. Most of those were relaxed by a learned potential and then loosely by DFT, which in a few left the potential's cell as it was.", "In our tests the cohesive energies of 22 transition metals missed by 0.4 eV per atom on average, and a compound carries its elements' errors in proportion.", "The states at the Fermi level are averaged over about 0.1 eV.", "A label such as Co1 counts that element's sites, in the structure's order.", "Our list of phases has no other structure of this formula, so none was compared."], "values": {"formation_energy_eV_per_atom": -0.294, "energy_above_hull_meV_per_atom": 62, "cohesive_energy_eV_per_atom": 3.73, "band_gap_eV": 0.0, "states_at_fermi_level_per_eV_per_atom": 0.54, "unenhanced_sommerfeld_coefficient_mJ_per_K2_per_mol_of_atoms": 1.28, "density_g_per_cm3": 6.69, "volume_Å3_per_atom": 18.6, "magnetic_order": "none", "dimensions_of_bonding": 2, "is_polar": false, "nearest_neighbours_Å": {"Co–Se": 2.35, "Pd–Se": 2.49}, "neighbours": {"Co1, Co2 and Co3": "6 Se at 2.35 to 2.38 Å [CoSe₆ octahedron, angles 84 to 95°]", "Pd": "6 Se at 2.49 Å [PdSe₆ octahedron, angles 85 to 95°]", "Se1 and Se3": "2 Co at 2.35 Å and 1 Pd at 2.49 Å", "Se2 and Se4": "3 Co at 2.35 to 2.38 Å"}, "shortest_distances_of_other_pairs_Å": {"Co–Co": 3.44, "Co–Pd": 3.48}, "lowest_mixture_of_other_formulas": [{"formula": "CoSe2", "space_group": "Pnnm", "share_of_atoms": 0.833, "formation_energy_eV_per_atom": -0.363, "structure_is_from": "the Materials Project"}, {"formula": "PdSe2", "space_group": "P-3m1", "share_of_atoms": 0.167, "formation_energy_eV_per_atom": -0.323, "structure_is_by_analogy": true}], "energy_above_that_mixture_meV_per_atom": 62}, "structure": {"cell": {"a": 6.021, "b": 10.43, "c": 10.85, "beta": 100.75}, "sites": [["Co", "2a", 0, 0, 0], ["Co", "4g", 0, 0.3302, 0], ["Co", "4h", 0, 0.1666, 0.5], ["Pd", "2d", 0, 0.5, 0.5], ["Se", "4i", 0.1068, 0, 0.3772], ["Se", "4i", 0.2949, 0, 0.8846], ["Se", "8j", 0.1346, 0.3242, 0.3773], ["Se", "8j", 0.2064, 0.1664, 0.1177]], "relaxed_in": "r²SCAN+rVV10", "before_relaxation": {"source": "a calculated one from the Alexandria database", "space_group": "C2/m", "cell": {"a": 6.24, "b": 10.478, "c": 10.733, "beta": 92.2}, "sites": [["Co", "2a", 0, 0, 0], ["Co", "4g", 0, 0.3311, 0], ["Co", "4h", 0, 0.1702, 0.5], ["Pd", "2d", 0, 0.5, 0.5], ["Se", "4i", 0.1442, 0, 0.3824], ["Se", "4i", 0.3204, 0, 0.8879], ["Se", "8j", 0.1758, 0.3239, 0.3788], ["Se", "8j", 0.1807, 0.1666, 0.1141]]}}, "notes_on_the_results": {"notes": ["Through their 6 Se, Co1 and Co2 each share edges with 6 Co. Through its 6 Se, Co3 shares edges with 3 Co and 3 Pd. Through its 6 Se, Pd shares edges with 6 Co.", "The strongest bonds, judged by their lengths, form layers, and the shortest contact between those is Se–Se at 3.36 Å.", "The formation energy is relative to ferromagnetic fcc Co (lower in r²SCAN+rVV10 than its usual form), fcc Pd (ferromagnetic in r²SCAN+rVV10, unlike the real metal; the moments lower that metal by about 10 meV per Pd atom) and trigonal Se.", "The PdSe₂ in the mixture lies 9 meV per atom below a measured form, which is in space group Pbca (COD 1539273).", "No lower state came from starting with parallel or opposed spins."]}, "run_times": {"relaxation_and_ground_state": ["The learned potential PET-OMat, first guess at the structure, which DFT may not use (18 atoms): 10 s on 4 vCPUs (Intel Xeon).", "r²SCAN+rVV10 single point, 21 runs: from 10 s (18 atoms, 144 k-points, light settings) to 3.1 min (36 atoms, 80 k-points, spin-polarised, light settings) on 16 vCPUs, summing to 15 min.", "r²SCAN+rVV10 relaxation, 3 runs (18 atoms): from 39 s (147 k-points, 5 steps) to 62 s (320 k-points, 5 steps) on 16 vCPUs (Intel Xeon), summing to 2.5 min.", "r²SCAN+rVV10 single point with band energies (18 atoms, 144 k-points, bands at 224 k-points): 40 s on 16 vCPUs (Intel Xeon).", "Together these used 4.9 vCPU-hours."]}}